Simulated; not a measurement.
{"formula": "Ca3LaV4O12", "space_group": "Pm", "property": "band gap", "method": {"name": "HSE06, without phonons or spin–orbit coupling", "program": "dft", "known_error": "In our tests HSE06 left no gap in two magnets that are measured to have one of about 1 eV or more."}, "notes": ["The calculation keeps the crystal's symmetry, so it could miss a gap that needs orbitals or charges to order, or atoms to pair.", "The remaining notes are on the crystal's structure and ground state.", "r²SCAN+U can choose the wrong magnetic order, or give one to a crystal that really has none.", "A U can give moments to a compound with one d electron that really has none, as it does the metal SrVO₃, and VO₂, whose ions really pair."], "caution": "The crystal's structure or ground state is in some doubt; see the notes after the results.", "structure": {"cell": {"a": 5.357, "b": 7.726, "c": 5.362, "beta": 90}, "sites": [["Ca", "1a", 0, 0, 0], ["Ca", "1a", 0.4921, 0, 0.5038], ["Ca", "1b", 0.5023, 0.5, 0.5664], ["La", "1b", 0.9923, 0.5, 0.0583], ["V", "2c", 0.4956, 0.2441, 0.034], ["V", "2c", 0.9964, 0.2444, 0.5339], ["O", "1a", 0.5666, 0, 0.0592], ["O", "1a", 0.9247, 0, 0.5476], ["O", "1b", 0.0651, 0.5, 0.5314], ["O", "1b", 0.4384, 0.5, 0.0145], ["O", "2c", 0.2021, 0.2166, 0.2559], ["O", "2c", 0.2848, 0.2131, 0.7604], ["O", "2c", 0.704, 0.2874, 0.3131], ["O", "2c", 0.7847, 0.2771, 0.8124]], "relaxed_in": "r²SCAN+U (U = 1 eV on V)", "starting_structure": "a guess, made by putting other elements into another crystal's structure, and relaxing or resizing it with learned potentials"}, "values": {"band_gap_eV": 0.0, "sizes_of_the_largest_moments_within_atomic_spheres_μB": {"V": 0.97}}, "ground_state": {"method": "r²SCAN+U", "program": "dft", "energy_above_hull_meV_per_atom": 0, "band_gap_eV": 0.0, "magnetic_order": "antiferromagnetic"}, "notes_on_the_results": {"notes": ["The remaining notes are on the crystal's structure and ground state.", "The crystal comes out as a metal with its U, which suits insulators: a U favours moments, and an order of charges or orbitals that would open a gap can be missed."]}, "run_times": {"this_property": ["HSE06 single point with band energies, 2 runs (20 atoms, 64 k-points, bands at 2 k-points, spin-polarised): 17 to 18 min each on 16 vCPUs (AMD EPYC).", "PBEsol+U single point, 2 runs (20 atoms, 12 k-points, spin-polarised): 19 s each on 4 vCPUs (AMD EPYC).", "PBEsol+U search for the lowest filling of the orbitals (20 atoms, 12 k-points, spin-polarised, light settings): 4.1 min on 4 vCPUs (AMD EPYC).", "Together these used 9.4 vCPU-hours."]}}